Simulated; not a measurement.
{"step": "Si2H6* → SiH3SiH2* + H*", "covered_by": "CH3CH(CH3)O*, 6 in the cell, or 4.4 a nm²", "face": "C54-TiSi₂(111)", "about": "Part of a network of reactions for the thermal atomic layer deposition of TiSi2 on itself. The slab was cut from the crystal at rev-vdW-DF2's lattice (a = 4.805, b = 8.267, c = 8.541 Å), and is 6.9 Å thick, with its lowest 42% of atoms held and Si outermost. In rev-vdW-DF2 it had the lowest surface energy of 26 endings of 9 low-index faces that aren't polar, each in its smallest cell, at chemical potentials midway between those of the film's equilibria with its two neighbouring solids. In rev-vdW-DF2's tests of this slab with Cl, CO and an adatom, a finer k-mesh than the energies' moved an energy of adsorption by up to 0.01 eV (1.1%), a wider cell (where the site was the same) by 0.006 eV (0.5%), and more held layers by 0.04 eV (3.5%), where the percentages are of those energies' mean size. The film is taken to be this form of the crystal, though it may grow in another, or be amorphous.", "method": "Plane-wave PAW DFT in our DFT code. rev-vdW-DF2 made the structures and vibrations, from starts that learned potentials proposed, and r²SCAN+rVV10, optB88-vdW and RPBE are single points on those structures. optB88-vdW is close kin to rev-vdW-DF2, so their agreement shows little. RPBE has no dispersion, so it binds large fragments too weakly, to the slab and to each other. A star marks what is adsorbed. Energies are electronic, with no zero-point energy unless they say so. PET-MAD ran with D3 dispersion. The slab is Ti24Si48, with its lowest 30 atoms held, in a cell of 1.36 nm² by 25 Å, with a dipole correction. Its k-mesh is 2×2 shifted for structures and 3×3 for energies, which are extrapolated from a Gaussian smearing of 0.2 eV. Each energy had a search for lower electronic states. rev-vdW-DF2's also tested for a magnet, and the other methods have spin only where it found one. In a bond or a structure the slab's atoms are marked (s) and the layer's (l), and z is from the slab's highest atom under the layer alone. Atoms count as bonded within 1.22 times the sum of their covalent radii plus 0.1 Å, and hollows of different stacking aren't told apart. Wavenumbers are with the slab held still, so by the reduced mass the stretch of a bond to one of its atoms is too low, by up to about half where that atom is much the lighter. The layer is held still too, so the stretch of a heavy atom's bond to one of its light atoms can be several times too low. The layer's copies are spectators, and whatever the equation names is added to them. Every structure has that same count, which stay whole on the slab but are arranged anew, and its energy is taken against the layer alone, as its own search arranged it, which needn't be the lowest way. What is added can squeeze the spectators into the rest of a small cell, which can cost more than on a wide face at this coverage. Only a metal atom that is added, bare or in a complex, may bond to spectators, and not if one of its ligands is their like. Any other bond to one counts as another species, and so as another step. Whether such a layer would form, or last at a process's temperature, isn't tested here. Each reactant and product is at its lowest found, in a cell of its own with the whole layer. But Si2H6* was sought by landing the free molecule, so a lower form may lie behind a barrier. A path may pass through such a form, and the values still count from the given one.", "the_layer_alone_in_rev-vdW-DF2": {"copies_by_their_bonds": {"O to 1 Si": 3, "O to 1 Si and 1 Ti": 3}, "it_rebuilds_the_face": "It moves atoms of the slab by up to about 1.1 Å."}, "search": "The learned potential PET-MAD began 18 scans and 40 guesses with the bonds half made, tried tops in 64 further arrangements of the spectators, and refined the lowest. DFT tried 4 of its lowest paths, and a lower one may exist. Moves between sites, of the spectators too, are taken to be faster than the step.", "known_errors": ["Against 15 barriers of small molecules on Ru, Rh, Ir and NiAl, derived from measurements (three are those of functionals that match molecular beams, one of them RPBE), the mean absolute error was 0.41 eV (46% of the mean size) in rev-vdW-DF2, 0.50 (55%) in r²SCAN+rVV10, 0.35 (39%) in optB88-vdW and 0.16 (18%) in RPBE. On average rev-vdW-DF2 put the 7 from the gas 0.56 eV (77%) too low, the 5 splittings on the surface 0.29 eV (31%) too low and the 3 recombinations 0.28 eV (22%) too high. In rev-vdW-DF2, 29 differences between them of over 0.2 eV (0.87 on average) were 58% off, and 86% had the right sign. So rev-vdW-DF2 missed our pass mark (0.2 eV and 25%, with differences under 50% off and 85% right in sign). RPBE met it. Trends between faces are barely tested. No measured case had a halogen, a precursor or a large ligand, or was on Mo or a silicide.", "That check is of clean faces. Among spectators only two values were checked, water's binding among O on Ru and CO's barrier to burning among O on Rh (with 0.44 of a layer, against the measured 0.5), and the mean absolute error was 0.18 eV (20% of the mean size) in rev-vdW-DF2, 0.33 (37%) in r²SCAN+rVV10, 0.18 (21%) in optB88-vdW and 0.27 (30%) in RPBE. These are too few for a pass.", "A lower arrangement may exist. A fragment that is no step's reactant has seldom had such a start.", "Of 161 random states and tops on covered faces, a search twice as long from another seed found one lower by over 0.1 eV for 29 (18%), by 1.12 eV at most, and only a higher one for 25. It found one for 1 of the 2 that had none.", "In 14 random cases with no spin in the narrower cells, VASP's r²SCAN+rVV10 gave the saddles' heights over their two ends within 0.008 eV of this program's on average (1.0% of their mean size), and 0.04 eV at worst."], "outcome": "On the lowest proposed path DFT found no saddle, and its start relaxed straight to the products. The top is no stationary point: DFT relaxed it with its reacting coordinates held where PET-MAD's path was highest, and with springs on any other bond within the adsorbate that was about to part.", "top_above_the_reactants_eV": {"covered": {"r²SCAN+rVV10": 0.83, "optB88-vdW": 1.31, "RPBE": 1.82}, "clean": {"rev-vdW-DF2": 0.05, "r²SCAN+rVV10": 0.05, "optB88-vdW": 0.04, "RPBE": 0.0}}, "top_above_the_free_molecule_eV": {"covered": {"r²SCAN+rVV10": 0.6, "RPBE": 1.96, "signs": "agree"}, "clean": {"rev-vdW-DF2": -0.53, "optB88-vdW": -0.48, "RPBE": 0.22}}, "top_above_the_products_eV": {"covered": {"r²SCAN+rVV10": 0.39, "optB88-vdW": 0.84, "RPBE": 0.22}, "clean": {"rev-vdW-DF2": 0.38, "r²SCAN+rVV10": 0.41, "optB88-vdW": 0.38, "RPBE": 0.34}}, "reaction_energy_eV": {"covered": {"rev-vdW-DF2": 0.4, "r²SCAN+rVV10": 0.44, "optB88-vdW": 0.47, "RPBE": 1.6, "range": "1.20 eV, 165% of their mean size (0.07 eV without RPBE)", "signs": "agree"}, "clean": {"rev-vdW-DF2": -0.33, "r²SCAN+rVV10": -0.36, "optB88-vdW": -0.34, "RPBE": -0.34}}, "rates": {"about": "By transition-state theory, at kT/h over the highest in free energy of the top and the two sides, with no tunnelling, diffusion or count of equivalent paths. Where two fragments meet, a constant is per site, and is to be multiplied by both coverages. The adsorbate's atoms vibrate harmonically on a rigid slab, with imaginary modes and those under 50 cm⁻¹ raised to that, which understates the entropy of what is loosely bound. They leave out the layer's own vibrations and the entropy of its arrangements.", "°C": [200, 300, 400], "forward": {"rev-vdW-DF2_zero_point_change_to_the_top_eV": -0.05, "rev-vdW-DF2_prefactor_over_the_top_at_300_°C_per_s": "2.0e+09", "log10_rate_constant_per_s": {"rev-vdW-DF2": [-0.3, 1.3, 2.4], "r²SCAN+rVV10": [1.1, 2.4, 3.3], "optB88-vdW": [-4.0, -1.8, -0.2], "RPBE": [-9.5, -6.3, -4.1], "range": [10.6, 8.7, 7.4], "range_without_RPBE": [5.1, 4.2, 3.5]}}, "backward": {"rev-vdW-DF2_zero_point_change_to_the_top_eV": -0.06, "rev-vdW-DF2_prefactor_over_the_top_at_300_°C_per_s": "3.0e+11", "log10_rate_constant_per_s": {"rev-vdW-DF2": [6.1, 7.1, 7.7], "r²SCAN+rVV10": [7.9, 8.5, 8.9], "optB88-vdW": [3.2, 4.6, 5.6], "RPBE": [9.7, 10.0, 10.2], "range": [6.5, 5.4, 4.6], "range_without_RPBE": [4.7, 3.9, 3.3]}}, "from_the_gas": {"about": "Of an ideal gas that is trapped at every collision, and then either leaves or takes this step, on 15 sites a nm². It assumes a free way to where the path begins, which may be a ready hole in the layer, so the real chance may be orders of magnitude lower.", "collisions_per_site_and_s_at_10_Pa": [10000.0, 9300.0, 8600.0], "log10_chance_per_collision_if_the_way_in_is_free": {"rev-vdW-DF2": [-13.2, -11.8, -10.9], "r²SCAN+rVV10": [-11.9, -10.8, -10.0], "optB88-vdW": [-15.7, -13.9, -12.7], "RPBE": [-26.4, -22.8, -20.2], "range": [14.5, 12.0, 10.2], "range_without_RPBE": [3.8, 3.1, 2.7]}}}, "in_rev-vdW-DF2": {"apart": {"Si2H6*": "it lies clear of the slab", "H*": "H to 1 Si and 1 Ti", "SiH3SiH2*": "Si to 1 Si"}, "along_the_path": {"top": {"eV_against_the_top_on_the_structures_mesh": 0.0, "parting_Si1–H4_Å": 1.75, "bonded": "Si to 2 Si and 1 Ti; H to 1 Ti (×3); Si to 2 Si and 2 Ti"}, "after": {"eV_against_the_top_on_the_structures_mesh": -0.21, "parting_Si1–H4_Å": 2.37, "bonded": "Si to 2 Si and 1 Ti; H to 1 Si and 1 Ti (×2); Si to 2 Si and 2 Ti; H to 1 Ti"}}, "at_the_top": {"bonds_to_the_slab_Å": {"Si1–Si(s)": [2.56, 2.59], "Si1–Ti(s)": [2.68], "H4–Ti(s)": [1.81], "Si5–Si(s)": [2.44, 2.63], "Si5–Ti(s)": [2.59, 2.75], "H6–Ti(s)": [1.82], "H7–Ti(s)": [1.91]}, "own_bonds_Å": {"Si1–H2": 1.51, "Si1–H3": 1.52, "Si1–H4": 1.75, "Si1–Si5": 2.45, "Si5–H6": 1.7, "Si5–H7": 1.62, "Si5–H8": 1.5}, "bader_charge_e": -0.89, "bader_charges_e": {"Si1": 1.45, "H2": -0.63, "H3": -0.64, "H4": -0.53, "Si5": 1.21, "H6": -0.54, "H7": -0.61, "H8": -0.61}, "work_function_eV": {"the_layer_alone": 3.34, "with_it": 3.38}, "wavenumbers_cm-1": "147 191 202 228 247 300 371 498 509 565 601 634 695 716 912 934 1049 1235 1420 1492 1548 1993 2033 2095", "to_the_nearest_spectators_Å": ["Si1–H(l) 2.42", "Si5–H(l) 2.90", "Si5–H(l) 3.14"], "structure_Å": "Si1 0.00 0.00 0.63; H2 -1.39 -0.28 1.17; H3 0.85 0.02 1.89; H4 0.15 -1.69 0.21; Si5 -0.66 2.30 0.12; H6 -2.30 1.87 0.13; H7 0.72 2.97 -0.42; H8 -0.66 2.89 1.50; Ti(s) 0.53 -1.47 -1.54; Si(s) -0.65 0.72 -1.74; Si(s) 2.18 0.51 -0.68; Ti(s) 0.36 3.17 -2.28; Ti(s) -2.59 2.34 -1.60; Si(s) -1.48 4.66 -0.72; H(l) -0.11 -1.93 2.09; H(l) -2.51 1.33 2.14; H(l) 1.72 3.45 1.81"}}, "notes": ["Si2H6* is bound differently on the clean face (Si to 1 Si and 1 Ti; H to 1 Si and 1 Ti), so the two faces' values are of unlike states.", "Past the top further bonds part, to give SiH2SiH2* + 2 H*, so the path doesn't end at the equation's products.", "In RPBE the reactant lies above the free molecule at this structure, so barriers and rates from that state mean little there."], "doubts": ["Some of these results are doubtful; see the notes after them."], "notes_on_the_results": {"doubts": ["Si2H6*, with the layer, moves an atom of the slab by about 1.09 Å, so it doesn't simply lie on the face as that was cut.", "In rev-vdW-DF2 2 of 6 starts of Si2H6* didn't stay as they were. The lowest of those became SiH2SiH2* + 2 H*, 0.62 eV above the given state, which may be short-lived.", "In rev-vdW-DF2 2 of 5 starts of Si2H6* on the clean face didn't stay as they were. The lowest of those became SiH3SiH2* + H*, 0.02 eV below the given state, which may be short-lived.", "H*, with the layer, moves an atom of the slab by about 1.46 Å, so it doesn't simply lie on the face as that was cut.", "SiH3SiH2*, with the layer, moves an atom of the slab by about 1.31 Å, so it doesn't simply lie on the face as that was cut.", "In rev-vdW-DF2 1 of 5 starts of SiH3SiH2* didn't stay as they were. The lowest of those moved an atom of the surface by 2.0 Å, 0.16 eV above the given state.", "The top, with the layer, moves an atom of the slab by about 1.17 Å, so it doesn't simply lie on the face as that was cut."]}, "run_times": ["a search for a fragment's layers with the learned potential PET-MAD (204 atoms): 7,792 s on 16 vCPUs (AMD EPYC).", "anneals by molecular dynamics, and relaxations with a learned potential, and not DFT (138 atoms): 134 s on one shared H100.", "relaxations with a learned potential, and not DFT (138 atoms): 3 s on one shared H100.", "rev-vdW-DF2 relaxation of a slab in our DFT code, 5 runs (138 atoms): 222 to 428 s each on 16 vCPUs (AMD EPYC, Intel Xeon).", "rev-vdW-DF2 single point on a slab in our DFT code, with a search for lower electronic states, 3 runs (138 to 146 atoms): 53 to 401 s each on 16 vCPUs (AMD EPYC).", "a search for a fragment's poses with the learned potential PET-MAD (80 atoms): 400 s on 16 vCPUs (AMD EPYC).", "a search for a step's saddles with the learned potential PET-MAD, 2 runs (80 to 146 atoms): 643 to 2,372 s each on 16 vCPUs (AMD EPYC).", "a search for a fragment's poses among spectators with the learned potential PET-MAD (146 atoms): 2,136 s on 16 vCPUs (AMD EPYC).", "rev-vdW-DF2 search for a saddle and its ends in our DFT code, with the learned potential PET-MAD choosing the steps (146 atoms): 1,366 s on 16 vCPUs (AMD EPYC).", "r²SCAN+rVV10 single point on a slab in our DFT code, with a search for lower electronic states, 2 runs (138 to 146 atoms): 217 to 648 s each on 16 vCPUs (AMD EPYC, Intel Xeon).", "optB88-vdW single point on a slab in our DFT code, with a search for lower electronic states, 2 runs (138 to 146 atoms): 64 to 77 s each on 16 vCPUs (AMD EPYC).", "RPBE single point on a slab in our DFT code, with a search for lower electronic states, 2 runs (138 to 146 atoms): 62 to 94 s each on 16 vCPUs (AMD EPYC, Intel Xeon).", "rev-vdW-DF2 force constants of an adsorbate by finite differences in our DFT code, 2 runs (146 atoms): 275 to 618 s each on 16 vCPUs (AMD EPYC, Intel Xeon)."]}